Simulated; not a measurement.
{"formula": "GdAu", "space_group": "Cmcm", "property": "magnetic ground state among collinear orders", "method": {"name": "r²SCAN", "program": "dft", "known_error": "On compounds whose moments are Gd's in our tests, it told rightly whether a magnet has a net moment or is an antiferromagnet in 74 of 88, and gave a net moment to 14 of the 68 antiferromagnets. Its competing phases and elements may have used one too. Put on one zero, their energies agreed within 0.13 meV per atom in nine of ten, but about one magnetic run in fifty ended in another state."}, "notes": ["The moments are spins alone, and a site's is that within a sphere whose radius is about 0.4 of its atom's shortest bond.", "The values with spin–orbit coupling rest on a further run, with no atom moved and the spins started along c. All the others leave it out.", "r²SCAN can choose the wrong magnetic order in a metal."], "caution": "Some of these results are doubtful; see the notes after them.", "structure": {"cell": {"a": 3.795, "b": 11.088, "c": 4.653}, "sites": [["Gd", "4c", 0, 0.1381, 0.25], ["Au", "4c", 0, 0.4113, 0.25]], "relaxed_in": "r²SCAN", "starting_structure": "a calculated one from the Open Quantum Materials Database"}, "values": {"magnetic_order": "antiferromagnetic", "kind_of_order_is_decided_in_this_method": true, "net_moment_μB_per_formula_unit": 0.0, "site_moments_μB": {"Gd": [7.14, -7.14]}, "with_spin_orbit": {"sizes_of_spin_moments_μB": {"Gd": 7.1}}, "without_it_on_the_same_k_points": {"sizes_of_spin_moments_μB": {"Gd": 7.14}}, "list_of_orders": [{"order": "the ground state's order (spins opposed in none of the Gd–Gd pairs at 3.81 Å, all at 3.83 Å and all at 3.90 Å)", "energy_meV_per_magnetic_atom": -19.7}, {"order": "spins opposed in all of the Gd–Gd pairs at 3.81 Å, half at 3.83 Å and half at 3.90 Å", "energy_meV_per_magnetic_atom": -17.9}, {"order": "spins opposed in all of the Gd–Gd pairs at 3.81 Å, all at 3.83 Å and half at 3.90 Å", "energy_meV_per_magnetic_atom": -2.9}, {"order": "spins opposed in none of the Gd–Gd pairs at 3.81 Å, half at 3.83 Å and half at 3.90 Å", "energy_meV_per_magnetic_atom": -2.5}, {"order": "parallel spins", "energy_meV_per_magnetic_atom": 0}]}, "ground_state": {"method": "r²SCAN", "program": "dft", "energy_above_hull_meV_per_atom": 0}, "notes_on_the_results": {"notes": ["By their coarse meshes of k-points, the list's energies can be several meV off.", "Spins are parallel out to 3.80 Å, and opposed in all of the Gd–Gd pairs at 3.85 Å and in all at 3.90 Å. The spins form alternating (010) layers, 2.5 to 3.1 Å apart.", "This is the lowest state found from nine collinear starts. The list's distances and energies, per Gd, are from rougher runs with fewer k-points, on the structure relaxed from parallel spins. With the two compared states relaxed and with the full k-points, this state lies 19.2 meV per Gd below parallel spins. The list leaves out further states, from −0.5 up."]}}